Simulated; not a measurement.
{"formula": "BaSrCuGe3", "space_group": "Fmmm", "property": "optical response and colour of a metal", "method": {"name": "r²SCAN", "program": "dft", "known_error": "In our tests on 21 metals, its reflectance near 633 nm missed the measured one by 4 percentage points in the median, but by 19 to 28 in copper, TiN and AuAl₂, and in an earlier test by 38 in VN."}, "notes": ["The spectrum is that of independent particles, without local fields or spin–orbit coupling. The free electrons' damping isn't calculated, but taken as 0.1 eV. The transitions between bands are smeared by 0.1 eV, and their lifetimes, which would smooth peaks and dips, are left out.", "A reflectance is a flat surface's at normal incidence, and the colour is that of its mirror reflection in daylight. They and ε are means over polarisations. The film is free-standing and has that mean ε, and the sunlight is AM1.5G. The sphere is far smaller than the wavelength, and a value for a range is a mean over photon energy. The dip is the lowest clear local minimum from 390 to 750 nm, and its place is only rough."], "caution": "Some of these results are doubtful; see the notes after them.", "values": {"unscreened_plasma_energy_of_free_electrons_eV": null, "polarisation_of_plasmon_and_onset": "none, as they are those of the mean ε", "lowest_plasmon_eV": null, "interband_onset_eV": null, "reflectance_percent": {"450 nm": 40, "550 nm": 44, "633 nm": 43, "650 nm": 43}, "permittivity_at_633_nm": {"ε1": 7.1, "ε2": 17}, "dip_in_reflectance": {"wavelength_nm": 420, "reflectance_percent": 38}, "interband_ε2": {"0.5 eV": 14, "0.75 eV": 18, "1 eV": 17, "1.25 eV": 15, "1.5 eV": 14, "2 eV": 17, "3 eV": 11, "5 eV": 7.4}, "colour_CIELAB": {"L*": 72, "a*": -2, "b*": 4, "C*": 4}, "sunlight_absorbed_by_an_opaque_piece_percent": 56, "daylight_through_a_10_nm_film_percent": 29, "width_of_hyperbolic_range_eV": 0.0, "absorption_of_a_small_sphere_in_water_um2_per_um3": {"400 to 700 nm": 13, "700 to 1350 nm": 4.9}, "mean_interband_ε2_from_800_to_2500_nm": 16}, "structure": {"cell": {"a": 8.49, "b": 9.649, "c": 14.846}, "sites": [["Ba", "8f", 0.25, 0.25, 0.25], ["Sr", "8h", 0, 0.2409, 0], ["Cu", "8i", 0, 0, 0.334], ["Ge", "8i", 0, 0, 0.1672], ["Ge", "16n", 0.2412, 0, 0.4167]], "relaxed_in": "r²SCAN", "starting_structure": "a calculated one from the Open Quantum Materials Database"}, "ground_state": {"method": "r²SCAN", "program": "dft", "energy_above_hull_meV_per_atom": 17, "magnetic_order": "none"}, "notes_on_the_results": {"notes": ["In this method it is a semimetal, whose few free carriers depend on how the Fermi level is smeared. Their plasma energy comes out about 1.3 eV (1.7 along a, 1.0 along b and 1.0 along c), which is too rough to count as a value, and the plasmon gets none either.", "Up to 8 eV, the mean ε₂ of the transitions between bands has local peaks of 23 at 0.9 eV, 18 at 1.8 eV and 13 at 3.3 eV. It is already over 1 at 0.3 eV, the lowest energy that is looked at, so no onset is given.", "At 633 nm, by axis, ε is 6.0 + 23i along a, 6.9 + 4.8i along b and 8.3 + 23i along c. Depending on the polarisation, it reflects 53% along a, 26% along b and 52% along c, a contrast of 27 points.", "The absorption of a small sphere of it in water has no strong, clear peak between 0.5 and 5 eV, but rises to 63 μm² per μm³ by 5 eV. The sphere's plasmon needs ε₁ near −3.5 and a small ε₂.", "From 3.27 eV to 6.48 eV, ε₁ is negative for one polarisation and positive for another, and that is the widest of several such stretches. But to count as hyperbolic it has to be larger in size than ε₂ in both, and no such range is 0.05 eV wide. Within that stretch it comes nearest at 4.12 eV, where ε is −2.0 + 8.5i along a, 3.3 + 8.2i along b and −3.4 + 9.0i along c.", "The remaining notes are on the crystal's structure and ground state.", "Another structure of this formula, one from OQMD in space group Fmmm too but with its atoms arranged differently, lies 17 meV per atom below the crystal."]}, "run_times": {"this_property": ["r²SCAN single point with independent-particle optics (12 atoms, 180 k-points, 186 bands, k·p interpolation between the k-points): 2.6 min on 4 vCPUs (Intel Xeon)."]}}